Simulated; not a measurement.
{"formula": "KCu3O(SO4)2Cl", "space_group": "Pnma", "property": "refractive index and optical absorption", "method": {"name": "r²SCAN by independent particles, moved to HSE06's gap, without excitons, local fields, phonons or spin–orbit coupling", "program": "dft", "known_error": "We have no test on magnets, and in our tests on 54 other crystals with direct gaps over 1.2 eV, it missed the refractive index measured below the gap by 3% on average."}, "notes": ["The onsets share the error of HSE06's gap. In our tests on nine magnetic oxides of copper, HSE06's gap was always wider than the measured one, by 1.4 eV on average.", "Coordinates of k are in the reciprocal axes of the conventional cell.", "The remaining notes are on the crystal's structure and ground state.", "A measured crystal that otherwise matches it is reported with a distortion to a lower symmetry, which the calculated one lacks.", "r²SCAN can choose the wrong magnetic order, or give one to a crystal that really has none."], "caution": "Some of these results are doubtful; see the notes after them.", "structure": {"cell": {"a": 9.725, "b": 7.096, "c": 12.855}, "sites": [["K", "4c", 0.1391, 0.25, 0.4257], ["Cu", "4a", 0, 0, 0], ["Cu", "4c", 0.1524, 0.25, 0.8524], ["Cu", "4c", 0.2215, 0.25, 0.0933], ["S", "4c", 0.3336, 0.25, 0.6455], ["S", "4c", 0.4303, 0.25, 0.2895], ["Cl", "4c", 0.3606, 0.25, 0.942], ["O", "4c", 0.0775, 0.25, 0.9908], ["O", "4c", 0.0839, 0.25, 0.2138], ["O", "4c", 0.2078, 0.25, 0.7078], ["O", "4c", 0.3877, 0.25, 0.1777], ["O", "4c", 0.4578, 0.25, 0.7094], ["O", "8d", 0.1229, 0.5818, 0.8435], ["O", "8d", 0.1714, 0.5805, 0.0756]], "relaxed_in": "r²SCAN", "starting_structure": "a measured one from the Crystallography Open Database"}, "values": {"refractive_index_at_long_wavelengths": 1.74, "electronic_permittivity": 3.04, "refractive_index_at_589_nm": 1.79, "refractive_index_at_589_nm_by_polarisation": {"along a": 1.81, "along b": 1.74, "along c": 1.81}, "birefringence_at_long_wavelengths": 0.063, "birefringence_at_589_nm": 0.065, "abbe_number": 21, "onset_of_direct_absorption_at_1_per_μm_eV": 3.69, "onset_above_band_gap_eV": 0.07, "onset_of_direct_absorption_at_10_per_μm_eV": 3.87, "direct_absorption_at_589_nm_per_μm": 0, "efficiency_of_an_ideal_solar_cell_0.5_μm_thick_by_direct_absorption_percent": 0.6}, "measured": ["Measured on KCu3(SO4)2OCl (kamchatkite, Pna21): refractive index 1.759 (at 589 nm, greatest principal value).", "Measured on KCu3(SO4)2OCl (kamchatkite, Pna21): refractive index 1.718 (at 589 nm, middle principal value).", "Measured on KCu3(SO4)2OCl (kamchatkite, Pna21): refractive index 1.695 (at 589 nm, least principal value)."], "ground_state": {"method": "r²SCAN", "program": "dft", "energy_above_hull_meV_per_atom": 0, "magnetic_order": "antiferromagnetic"}, "notes_on_the_results": {"notes": ["Every transition is moved up by 2.43 eV, which makes the least direct gap 3.64 eV, as in HSE06. The band gap in HSE06 is 3.62 eV, and without phonons nothing is absorbed between the two.", "The transition across r²SCAN's least direct gap, at the zone-boundary point k = (0.5, 0.5, 0), is forbidden or nearly so: its Kane energy 2|p|²/m is under 0.01 eV. No transition at that point up to 3.0 eV higher has a mean Kane energy of 1 eV.", "The polarisations' onsets lie close together: their spread, from where one reaches 1 per μm to where all do, is 0.02 eV.", "Up to 11 eV, the mean ε₂, smoothed by 0.1 eV, has peaks of 1.9 at 4.2 eV, 1.7 at 5.5 eV, 1.2 at 6.5 eV and 0.54 at 8.8 eV.", "The shift exceeds the gap that it corrects, so the strength of the absorption near the edge is uncertain. Where that absorption is strong, the index is uncertain too, even at long wavelengths. In a magnet one shift for all transitions is crude, and those within an ion's own shell, which colour many such crystals, are missing. Its magnetic order, with its orbitals, has less symmetry than the given structure, and so adds to any difference between polarisations. Domains, or warmth, would average that part out.", "The remaining notes are on the crystal's structure and ground state.", "The crystal's relaxation began in space group Pna2_1 with 64 atoms in the primitive cell, and ended within 0.03 Å of the higher symmetry of space group Pnma.", "In its magnetic order, a distortion shifts atoms by up to 0.03 Å, which is averaged out in the structure that is given.", "Without a U, the gap in r²SCAN of a compound with moments on an open d shell can be several times too narrow."]}, "run_times": {"this_property": ["HSE06 single point with band energies (64 atoms, 4 k-points, bands at 6 k-points, spin-polarised): 5.2 min on 32 vCPUs (Intel Xeon).", "r²SCAN single point with independent-particle optics (64 atoms, 48 k-points, 24-point k-mesh for the optics, 467 bands, k·p interpolation between the k-points, spin-polarised): 6.9 min on 16 vCPUs (AMD EPYC).", "r²SCAN single point with independent-particle optics (64 atoms, 48 k-points, 1 k-point for the optics, 81 empty bands, spin-polarised): 13 min on 16 vCPUs (Intel Xeon).", "Together these used 8.2 vCPU-hours."]}}